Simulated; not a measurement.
{"material": "amorphous Tm₂O₃ on GaN", "family": "amorphous insulators on GaN and silicon carbide", "design": {"channel": "GaN", "host": "Tm", "guest": null, "share": 0.5, "nitrogen": 0}, "what": "one cell of amorphous Tm₂O₃", "formula": "Tm40O60", "method": "Quenched from the melt with the learned potential PET-MAD, which also gave the vibrations, and relaxed with its cell in r²SCAN (our DFT code). The gap with vibrations is from one snapshot, so its difference from the gap at rest is noisy. A gap is at Γ. It passes over one filled level for every 20 anions, and up to as many empty ones that are spread over fewer than ten atoms. The optical permittivity is from r²SCAN in VASP.", "check_against_measurements": {"summary": "Barriers for holes were compared with 18 photoemission values from three groups, mostly of simple oxides on GaN. A change of insulator within one group's values was 0.63 eV off, against 1.03 eV for predicting no change, but among the metal oxides alone it was hardly better than predicting no change. Barriers for electrons failed the same check (1.6 eV off, no better than no change), and oxynitrides, the interface's own dipole and the other properties are unchecked.", "properties": {"barrier for holes": {"bar": "missed, with an error in a change of 0.63 eV, where 0.5 was allowed and predicting no change gives 1.03", "least_change_taken_as_resolved": "0.65 eV"}}, "failed": {"barrier for electrons": "an error in a change of 1.63 eV, against a bar of 0.50 and 1.60 for predicting no change"}}, "known_limit": "Against 12 measured cases on GaN and SiC, ten of this method's conduction edges were within about 0.8 eV, as often high as low. MgO's was about 3 eV too low, and that of an oxide of Al and Ti 1.5 eV too high. So a change in the barrier for electrons between insulators was no better than predicting none. Where our DFT code holds a lanthanide's 4f shell in the core, it uses pslibrary's PAW files with an added f projector. That projector was set by agreement with VASP, so a repeat in VASP isn't wholly independent.", "caveats": ["The learned potential treated Tm as Lu. DFT has Tm with its 4f shell in the core, so the edges leave out any 4f levels.", "By our own rule, a cell is partly crystallised if its cations' strongest Bragg peak is over half a perfect crystal's. Glassy ones have 0.15 to 0.4 of it, and some lie between.", "The hybrid's gaps of these glasses can miss those of real films by about 2 eV either way. Silica's is 9.9 eV against a measured 8.9 (Afanas'ev and Stesmans, 2000), and MgO's barriers on GaN are 2.3 eV for holes and 0.1 for electrons, against a measured 1.2 and 2.8 (Supardan and colleagues, 2019)."], "quench_ps": 14.7, "partly_crystallised": false, "density_g_cm3": 8.973, "optical_permittivity_zz": 3.747, "gap_ev": {"r2scan": 4.083, "hse06": 5.069, "dielectric_dependent_pbe0": 5.953, "dielectric_dependent_pbe0_with_vibrations": 5.345}, "cations": {"Tm": {"anions_around": 6.0, "median_bond_angstrom": 2.225}}, "largest_force_left_ev_angstrom": 0.013, "structure_from_learned_potential": {"lattice_angstrom": [[11.228, 0.0, 0.0], [0.0, 11.228, 0.0], [0.0, 0.0, 11.228]], "sites_fractional": [["O", 0.0717, 0.842, 0.333], ["Tm", 0.4996, 0.229, 0.9638], ["Tm", 0.9354, 0.6732, 0.1365], ["O", 0.3253, 0.3152, 0.9299], ["Tm", 0.3976, 0.6732, 0.1006], ["O", 0.2458, 0.84, 0.7782], ["Tm", 0.9748, 0.9569, 0.0043], ["Tm", 0.7113, 0.306, 0.2801], ["O", 0.8039, 0.3469, 0.1153], ["Tm", 0.222, 0.7865, 0.598], ["Tm", 0.3352, 0.2619, 0.7291], ["O", 0.7989, 0.6127, 0.7655], ["O", 0.2876, 0.7142, 0.2577], ["O", 0.365, 0.2027, 0.5561], ["O", 0.3459, 0.2228, 0.2848], ["Tm", 0.2264, 0.2431, 0.4291], ["O", 0.3963, 0.7268, 0.5411], ["O", 0.0124, 0.874, 0.8381], ["Tm", 0.6739, 0.4688, 0.0468], ["O", 0.5026, 0.193, 0.7756], ["O", 0.0866, 0.4016, 0.8128], ["Tm", 0.7091, 0.8975, 0.34], ["O", 0.0158, 0.1266, 0.8738], ["O", 0.0161, 0.8206, 0.5787], ["O", 0.3089, 0.4913, 0.1512], ["O", 0.8079, 0.8523, 0.0103], ["O", 0.0743, 0.2909, 0.0561], ["O", 0.4924, 0.9562, 0.6993], ["O", 0.0584, 0.8037, 0.0761], ["Tm", 0.8094, 0.1534, 0.5026], ["Tm", 0.1099, 0.0018, 0.7314], ["Tm", 0.2065, 0.5469, 0.3166], ["O", 0.6851, 0.1275, 0.6442], ["O", 0.6999, 0.1443, 0.9212], ["O", 0.8153, 0.7331, 0.3018], ["O", 0.118, 0.36, 0.3171], ["Tm", 0.7024, 1.0, 0.0549], ["O", 0.6257, 0.6372, 0.5072], ["Tm", 0.1942, 0.8852, 0.1953], ["Tm", 0.7551, 0.5123, 0.5925], ["O", 0.369, 0.4628, 0.4031], ["O", 0.6005, 0.4689, 0.2229], ["O", 0.6167, 0.9953, 0.2139], ["Tm", 0.9127, 0.7654, 0.7197], ["Tm", 0.0395, 0.9808, 0.4594], ["O", 0.8858, 0.2482, 0.3482], ["Tm", 0.4539, 0.5291, 0.8448], ["Tm", 0.4208, 0.8077, 0.3655], ["Tm", 0.5194, 0.0946, 0.5443], ["O", 0.7697, 0.4585, 0.3964], ["Tm", 0.9322, 0.5211, 0.8734], ["Tm", 0.8823, 0.2355, 0.9866], ["O", 0.9818, 0.1007, 0.6159], ["Tm", 0.5658, 0.7931, 0.6229], ["O", 0.0121, 0.5742, 0.2887], ["O", 0.8437, 0.3494, 0.8392], ["Tm", 0.9827, 0.2681, 0.7122], ["Tm", 0.6803, 0.7292, 0.8996], ["O", 0.6351, 0.183, 0.4122], ["O", 0.5749, 0.9072, 0.933], ["O", 0.2557, 0.0988, 0.8061], ["O", 0.3293, 0.4664, 0.6921], ["Tm", 0.6729, 0.2956, 0.7493], ["Tm", 0.4508, 0.5333, 0.5562], ["O", 0.5432, 0.7315, 0.2507], ["O", 0.8326, 0.3264, 0.6041], ["Tm", 0.3836, 0.9383, 0.8778], ["O", 0.8454, 0.9836, 0.4258], ["Tm", 0.6714, 0.6103, 0.3257], ["Tm", 0.4292, 0.3809, 0.2418], ["Tm", 0.1366, 0.5086, 0.6525], ["Tm", 0.0253, 0.1981, 0.2221], ["Tm", 0.9828, 0.7034, 0.4254], ["Tm", 0.1905, 0.4446, 0.999], ["O", 0.938, 0.5615, 0.5536], ["O", 0.7316, 0.8462, 0.7302], ["O", 0.2985, 0.5956, 0.9336], ["O", 0.5506, 0.2523, 0.1462], ["Tm", 0.6517, 0.0089, 0.7841], ["O", 0.1167, 0.1127, 0.3558], ["O", 0.3445, 0.9563, 0.2904], ["Tm", 0.1965, 0.1611, 0.9779], ["O", 0.1656, 0.6235, 0.495], ["O", 0.5511, 0.6163, 0.9968], ["O", 0.5643, 0.9128, 0.4621], ["O", 0.5825, 0.391, 0.902], ["Tm", 0.4463, 0.0864, 0.2075], ["O", 0.8051, 0.599, 0.0121], ["O", 0.1213, 0.0442, 0.1046], ["O", 0.0577, 0.6414, 0.7713], ["O", 0.8722, 0.0876, 0.1083], ["Tm", 0.1575, 0.7337, 0.9176], ["O", 0.0967, 0.3414, 0.5667], ["O", 0.0527, 0.5757, 0.0133], ["Tm", 0.9616, 0.412, 0.4213], ["O", 0.2023, 0.965, 0.5634], ["O", 0.3853, 0.0825, 0.0231], ["O", 0.5862, 0.4291, 0.6481], ["O", 0.5337, 0.6722, 0.762], ["O", 0.3076, 0.8262, 0.0239]]}, "structure_after_r2scan": {"lattice_angstrom": [[11.019, 0.051, -0.208], [0.051, 11.362, -0.161], [-0.208, -0.161, 11.414]], "sites_fractional": [["O", 0.0707, 0.8453, 0.3307], ["Tm", 0.5049, 0.2274, 0.9644], ["Tm", 0.9363, 0.6853, 0.1317], ["O", 0.325, 0.3102, 0.9316], ["Tm", 0.4007, 0.6709, 0.1035], ["O", 0.2445, 0.8385, 0.7831], ["Tm", 0.9777, 0.9582, 0.0021], ["Tm", 0.709, 0.3012, 0.2764], ["O", 0.8049, 0.3447, 0.1196], ["Tm", 0.2235, 0.7851, 0.6037], ["Tm", 0.3294, 0.2567, 0.7309], ["O", 0.7968, 0.6122, 0.7644], ["O", 0.2843, 0.7146, 0.2553], ["O", 0.3642, 0.2047, 0.5576], ["O", 0.3376, 0.2247, 0.2734], ["Tm", 0.2334, 0.2576, 0.4247], ["O", 0.3948, 0.7228, 0.5401], ["O", 0.0068, 0.8704, 0.8366], ["Tm", 0.6786, 0.4731, 0.0485], ["O", 0.5022, 0.1938, 0.7759], ["O", 0.0901, 0.4027, 0.8099], ["Tm", 0.7067, 0.8964, 0.3403], ["O", 0.0138, 0.122, 0.8749], ["O", 0.0188, 0.8258, 0.5788], ["O", 0.3056, 0.4943, 0.1514], ["O", 0.8137, 0.8488, 0.0276], ["O", 0.0768, 0.2913, 0.0543], ["O", 0.4936, 0.9552, 0.6968], ["O", 0.0647, 0.8069, 0.0721], ["Tm", 0.8062, 0.1541, 0.5002], ["Tm", 0.1034, 0.9964, 0.7321], ["Tm", 0.2012, 0.5498, 0.3124], ["O", 0.6843, 0.1274, 0.6422], ["O", 0.7015, 0.1438, 0.9236], ["O", 0.8115, 0.7324, 0.3062], ["O", 0.1118, 0.3663, 0.3156], ["Tm", 0.7051, 0.0009, 0.0578], ["O", 0.6202, 0.6307, 0.5089], ["Tm", 0.1953, 0.887, 0.1977], ["Tm", 0.7514, 0.5097, 0.5939], ["O", 0.3624, 0.4508, 0.4009], ["O", 0.598, 0.4696, 0.2175], ["O", 0.6182, 0.9919, 0.2107], ["Tm", 0.9139, 0.7574, 0.7103], ["Tm", 0.0477, 0.9871, 0.4577], ["O", 0.8852, 0.2466, 0.3504], ["Tm", 0.4577, 0.5318, 0.8412], ["Tm", 0.4183, 0.8052, 0.3698], ["Tm", 0.515, 0.0877, 0.5425], ["O", 0.7616, 0.4509, 0.3995], ["Tm", 0.9318, 0.5223, 0.8717], ["Tm", 0.8821, 0.2357, 0.986], ["O", 0.9851, 0.1033, 0.6146], ["Tm", 0.5673, 0.7897, 0.6258], ["O", 0.008, 0.5818, 0.2843], ["O", 0.8443, 0.3492, 0.8422], ["Tm", 0.9831, 0.2688, 0.712], ["Tm", 0.6828, 0.7307, 0.9007], ["O", 0.6275, 0.1746, 0.4071], ["O", 0.5838, 0.9088, 0.9271], ["O", 0.253, 0.0976, 0.8055], ["O", 0.3272, 0.4676, 0.6906], ["Tm", 0.6693, 0.2974, 0.7487], ["Tm", 0.4424, 0.5311, 0.5546], ["O", 0.541, 0.7288, 0.2555], ["O", 0.8275, 0.3272, 0.6084], ["Tm", 0.3885, 0.9347, 0.8809], ["O", 0.8478, 0.9853, 0.4255], ["Tm", 0.6711, 0.6069, 0.3306], ["Tm", 0.4256, 0.3796, 0.2369], ["Tm", 0.1347, 0.5094, 0.6521], ["Tm", 0.0274, 0.201, 0.2215], ["Tm", 0.9811, 0.7094, 0.4225], ["Tm", 0.1915, 0.444, 0.995], ["O", 0.9302, 0.5739, 0.5506], ["O", 0.7341, 0.8441, 0.7323], ["O", 0.3012, 0.5915, 0.9346], ["O", 0.5511, 0.246, 0.1498], ["Tm", 0.6567, 0.0109, 0.7816], ["O", 0.1199, 0.1206, 0.3596], ["O", 0.3512, 0.9576, 0.295], ["Tm", 0.1981, 0.1594, 0.9783], ["O", 0.1652, 0.6186, 0.4946], ["O", 0.5554, 0.6206, 0.9963], ["O", 0.568, 0.906, 0.4665], ["O", 0.583, 0.3908, 0.9055], ["Tm", 0.4466, 0.086, 0.2075], ["O", 0.8081, 0.6005, 0.0076], ["O", 0.128, 0.0455, 0.1052], ["O", 0.0582, 0.639, 0.7718], ["O", 0.8775, 0.0913, 0.1066], ["Tm", 0.1607, 0.7327, 0.9187], ["O", 0.0903, 0.3449, 0.5648], ["O", 0.0552, 0.581, 0.0117], ["Tm", 0.9592, 0.4143, 0.421], ["O", 0.2085, 0.9602, 0.5687], ["O", 0.3917, 0.0804, 0.0198], ["O", 0.5813, 0.4356, 0.6571], ["O", 0.5302, 0.6794, 0.7661], ["O", 0.3159, 0.8247, 0.0256]]}, "run_times": ["r²SCAN and HSE06 on the channel's crystal in our DFT code (4 atoms): 11 s on 16 vCPUs (Intel Xeon).", "melt, quench and vibrations of the glass with PET-MAD, 6 runs (100 atoms): 1,040 to 2,305 s each on 4 vCPUs (AMD EPYC, Intel Xeon).", "r²SCAN relaxation of the glass in our DFT code, 6 runs (100 atoms): 101 to 878 s each on 16 vCPUs (AMD EPYC, Intel Xeon).", "levels of the glass in our DFT code, once with HSE06 and twice with dielectric-dependent PBE0, 6 runs (100 atoms): 205 to 472 s each on 16 vCPUs (AMD EPYC, Intel Xeon).", "melt and quench of the insulator on the channel with PET-MAD, 10 runs (282 atoms): 677 to 1,463 s each on 16 vCPUs (AMD EPYC, Intel Xeon).", "r²SCAN relaxation of the stack in our DFT code, 10 runs (372 atoms): 335 to 984 s each on 16 vCPUs (AMD EPYC, Intel Xeon)."]}